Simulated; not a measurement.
{"formula": "Al6C3N2", "space_group": "R-3m", "property": "Seebeck coefficient against doping and temperature", "of": {"carriers": "holes"}, "method": {"name": "Boltzmann equation at a constant relaxation time, on HSE06's bands with spin–orbit coupling", "program": "The DFT code and BoltzTraP2 26.3.1", "known_error": "In our tests on five undoped semimetals at 300 K, it had the wrong sign in two, and missed the measured coefficients by 8 to 79 μV/K, while it gave another, Fe₂VAl, a false gap of about 1 eV. In later tests with the DFT code on ScAs and WSi₂, whose bands overlap by over 1 eV, it had the right signs, and missed their small coefficients by up to 7 μV/K. In our tests on 16 doped crystals with gaps under 1 eV in r²SCAN, it missed 66 measured coefficients by 20 μV/K in the median, and nine in ten by under 70. Our tests had bands that were fitted to HSE06's levels at fewer k-points. Our checks add no k-points between the lines that a note describes, so a value can occasionally be off by several times what they show, above all where many bands cross near an edge, as in a supercell."}, "notes": ["The undoped values hang on the gap, and the coefficient above all on the assumption that electrons and holes have the same relaxation time. At 300 K they hold only for a perfect crystal, since a real one's defects can outnumber so few carriers.", "Each mass is that of one parabolic band with as many holes and the same conductivity or Seebeck coefficient. Those are of the holes alone, and count the undoped crystal's own among them.", "While one sign of carrier conducts, the coefficient depends on how the relaxation time changes with energy, and not on its length. The second set of values has scattering in proportion to the density of states, which in doped crystals missed measurements by more, nearly always falling short, and sometimes had the wrong sign.", "The highest power factor is sought among the dopings of 10¹⁷ to 10²¹ per cm³ that give the coefficient the carriers' own sign, and leave the Fermi level within 0.5 eV of the gap.", "Doping only moves the Fermi level in the static crystal's bands, which is crude at 10²¹ per cm³. Phonon drag and polarons are left out, and whether the crystal can be so doped or so heated isn't calculated."], "caution": "Some of these results are doubtful; see the notes after them.", "values": {"net_doping_per_cm3": [1e+18, 1e+19, 1e+20, 1e+21], "seebeck_coefficient_microvolt_per_K": {"300 K": [624, 447, 247, 57], "600 K": [-232, 61, 290, 101], "900 K": [-179, -144, 176, 131]}, "seebeck_coefficient_with_scattering_by_density_of_states_microvolt_per_K": {"300 K": [596, 452, 253, 59], "600 K": [-351, -153, 281, 100], "900 K": [-263, -248, 51, 125]}, "seebeck_coefficient_by_axis_microvolt_per_K": {"a": {"300 K": [624, 447, 247, 57], "600 K": [-232, 61, 290, 101], "900 K": [-179, -144, 176, 131]}, "c": {"300 K": [null, null, null, null], "600 K": [-436, null, null, null], "900 K": [-322, -324, null, null]}}, "conductivity_over_relaxation_time_1e18_per_ohm_m_s": {"300 K": [0.015, 0.14, 1.5, 17], "600 K": [0.38, 0.33, 1.6, 18], "900 K": [2.1, 1.9, 2.2, 18]}, "conductivity_over_relaxation_time_by_axis_1e18_per_ohm_m_s": {"a": {"300 K": [0.022, 0.22, 2.2, 26], "600 K": [0.58, 0.5, 2.4, 26], "900 K": [3.1, 2.9, 3.3, 27]}, "c": {"300 K": [null, null, null, 0.0078], "600 K": [0.0011, null, null, null], "900 K": [0.006, 0.0052, null, null]}}, "undoped_seebeck_coefficient_microvolt_per_K": {"300 K": -490, "600 K": -257, "900 K": -182}, "undoped_seebeck_coefficient_with_scattering_by_density_of_states_microvolt_per_K": {"300 K": -658, "600 K": -361, "900 K": -264}, "undoped_seebeck_coefficient_by_axis_microvolt_per_K": {"a": {"300 K": -489, "600 K": -257, "900 K": -182}, "c": {"300 K": null, "600 K": -433, "900 K": -322}}, "undoped_conductivity_over_relaxation_time_1e18_per_ohm_m_s": {"300 K": 0.0043, "600 K": 0.41, "900 K": 2.1}, "undoped_conductivity_over_relaxation_time_by_axis_1e18_per_ohm_m_s": {"a": {"300 K": 0.0064, "600 K": 0.61, "900 K": 3.2}, "c": {"300 K": 1.4e-05, "600 K": 0.0012, "900 K": 0.0061}}, "undoped_carriers_of_each_sign_per_cm3": {"300 K": 5.4e+16, "600 K": 5.1e+18, "900 K": 2.7e+19}, "fermi_level_below_the_valence_band_top_eV": {"300 K": [-0.14, -0.08, -0.01, 0.13], "600 K": [-0.22, -0.18, -0.06, 0.13], "900 K": [-0.23, -0.22, -0.12, 0.12]}, "conductivity_mass_in_electron_masses": {"300 K": [2.0, 2.0, 1.9, 1.6], "600 K": [1.8, 1.8, 1.7, 1.6], "900 K": [1.7, 1.7, 1.7, 1.6]}, "seebeck_mass_in_electron_masses": {"300 K": [3.3, 3.2, 3.1, 1.9], "600 K": [2.4, 2.4, 2.4, 1.8], "900 K": [2.0, 2.0, 2.0, 1.7]}, "highest_power_factor_over_relaxation_time_1e10_W_per_m_K2_s": {"300 K": 11, "600 K": 21, "900 K": 31}, "doping_at_that_power_factor_per_cm3": {"300 K": 3e+20, "600 K": 5e+20, "900 K": 7e+20}, "seebeck_coefficient_at_that_power_factor_microvolt_per_K": {"300 K": 166, "600 K": 165, "900 K": 156}, "gap_of_these_bands_eV": 0.4}, "structure": {"cell": {"a": 3.257, "c": 40.257}, "sites": [["Al", "6c", 0, 0, 0.0873], ["Al", "6c", 0, 0, 0.1893], ["Al", "6c", 0, 0, 0.3087], ["C", "3a", 0, 0, 0], ["C", "6c", 0, 0, 0.1349], ["N", "6c", 0, 0, 0.2636]], "relaxed_in": "r²SCAN", "starting_structure": "a measured one from the Crystallography Open Database"}, "ground_state": {"method": "r²SCAN", "program": "dft", "energy_above_hull_meV_per_atom": 101, "magnetic_order": "none"}, "notes_on_the_results": {"notes": ["HSE06's levels were calculated at every k-point. A rough fit to them, from r²SCAN's bands, served only to choose the first of those k-points.", "The bands have a gap of 0.40 eV, against next to no gap or overlap in r²SCAN with spin–orbit coupling.", "The sums count the calculated bands' states within 1.2 eV of the band edges, with BoltzTraP2's limit on the Fermi function's argument (fd._FD_XMAX) set to 60. For the second set, our script finds the mean squared velocity at each energy in bins of 0.005 meV, on up to eight randomly shifted k-meshes.", "BoltzTraP2 interpolated the bands from 1,580 k-points that symmetry leaves distinct, and misses further points near the edges by about 1 meV. The crystal's lattice planes lie up to 13.4 Å apart, so each k-point near a band edge was put on a line of 16 across the zone, at right angles to those planes. As a check, the sums were repeated with lines of half as many, and with a Fourier series that is smoother from one line to the next, each time with other random shifts. That changes the given tables of Seebeck coefficients and conductivities by 4% or less, with a coefficient's size taken as at least 86 μV/K and at most 500. Any that it changes by over 5%, or doesn't give, is null, as is an axis's coefficient wherever its conductivity is. So is any mass or power factor that rests on one, or itself changes by over 10%, or whose best doping isn't settled.", "If the real crystal has a gap, even HSE06 may leave it too narrow or closed, since the structure was relaxed without one, which can move the bonds that set it.", "The undoped crystal's own electrons and holes change the coefficient by 10 μV/K or more up to 10¹⁸ per cm³ at 300 K, up to 10¹⁹ at 600 K and up to 10²⁰ at 900 K, and the second set's often at heavier doping and lower temperature too. Those values, of which some even have their sign reversed, hang on the gap, and on giving electrons and holes the same relaxation time.", "The values without an axis are for grains of all orientations side by side. It can conduct under 5% as well along c as it does at best, so the coefficient there is of little use, and a few carriers of the other sign can set it.", "The remaining notes are on the crystal's structure and ground state.", "The ground state's bands, in r²SCAN, touch or overlap only slightly, and that functional can close a real gap."]}, "run_times": {"this_property": ["r²SCAN+SOC single point with band energies, 4 runs (11 atoms, 484 k-points): from 10 s (bands at 40 k-points) to 16 s (bands at 146 k-points) on 16 vCPUs (AMD EPYC), summing to 48 s.", "Gaussian-process model of a hybrid's correction to the bands, 3 runs: 1 to 2 s each on 4 vCPUs (AMD EPYC), summing to 4 s.", "HSE06+SOC single point with band energies, 8 runs (11 atoms, 64 k-points, light settings): from 43 s (bands at 20 k-points) to 12 min (bands at 320 k-points) on 16 vCPUs, summing to 39 min.", "BoltzTraP2, band interpolation and Boltzmann transport, 3 runs (11 atoms, 5 bands): from 12 s (808 irreducible k-points) to 48 s (1,580 irreducible k-points) on 4 vCPUs (AMD EPYC), summing to 87 s.", "Together these used 11 vCPU-hours."]}}